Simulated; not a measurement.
{"formula": "VMoTe4", "space_group": "P-6m2", "property": "a calculation that gave no result", "of": {"calculation": "a fit to the energies of spin orders", "settings": {"transition": "Curie"}}, "method": {"name": "a fit to the energies of spin orders, for the crystal as relaxed in r²SCAN+rVV10", "program": "The DFT code for the ground state"}, "notes": ["The remaining notes are on the crystal's structure and ground state.", "r²SCAN+rVV10 can choose the wrong magnetic order, or give one to a crystal that really has none."], "caution": "The crystal's structure or ground state is in some doubt; see the notes after the results.", "structure": {"cell": {"a": 3.571, "c": 14.067}, "sites": [["V", "1a", 0, 0, 0], ["Mo", "1d", "1/3", "2/3", 0.5], ["Te", "2g", 0, 0, 0.3732], ["Te", "2h", "1/3", "2/3", 0.1239]], "relaxed_in": "r²SCAN+rVV10", "starting_structure": "a calculated one from the Open Quantum Materials Database"}, "ground_state": {"method": "r²SCAN+rVV10", "program": "dft", "energy_above_hull_meV_per_atom": 70, "magnetic_order": "ferromagnetic", "kind_of_order_is_decided_in_this_method": false}, "notes_on_the_results": {"notes": ["The calculation in r²SCAN+rVV10 gave no ordering temperature. The couplings were to be fitted to the energies of collinear orders. 14 runs were made, in cells of up to 24 atoms, of which 2 are left out, for moments that changed their sizes or directions. The k-meshes have 28 to 64 points. That leaves too few to fix the couplings, so there are no values. Spins that turn over or change size with their order don't follow a Heisenberg model.", "The remaining notes are on the crystal's structure and ground state.", "The magnetic order is undecided, since the lowest states are too close to rank with confidence.", "Calculated moments can open a gap as narrow as this crystal's in one that is really a metal, as r²SCAN's do in TaSe₂, though a real gap may also be wider."]}, "run_times": {"this_calculation": ["r²SCAN+rVV10 single point, 6 runs (12 atoms, spin-polarised): from 20 s (64 k-points) to 50 s (56 k-points) on 4 vCPUs (AMD EPYC), summing to 3.6 min.", "r²SCAN+rVV10 single point, 10 runs (24 atoms, spin-polarised): from 14 s (32 k-points) to 35 s (28 k-points) on 16 vCPUs (AMD EPYC), summing to 4.0 min.", "Together these used 79 vCPU-minutes."]}}